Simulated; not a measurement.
{"formula": "La3Rh7Zn2", "space_group": "R-3m", "property": "optical response and colour of a metal", "method": {"name": "r²SCAN", "program": "dft", "known_error": "In our tests on 21 metals, its reflectance near 633 nm missed the measured one by 4 percentage points in the median, but by 19 to 28 in copper, TiN and AuAl₂, and in an earlier test by 38 in VN."}, "notes": ["The spectrum is that of independent particles, without local fields or spin–orbit coupling. The free electrons' damping isn't calculated, but taken as 0.1 eV. The transitions between bands are smeared by 0.1 eV, and their lifetimes, which would smooth peaks and dips, are left out.", "A reflectance is a flat surface's at normal incidence, and the colour is that of its mirror reflection in daylight. They and ε are means over polarisations. The film is free-standing and has that mean ε, and the sunlight is AM1.5G. The sphere is far smaller than the wavelength, and a value for a range is a mean over photon energy.", "r²SCAN misplaces the f levels of La, so the transitions from or to them are unreliable.", "The lowest plasmon is taken as the first energy at which ε₁ rises through zero with an ε₂ under 2, or under 5 if that zero is sharp. The strongest peak of energy loss can lie far higher. Over 8 eV ε₁ often grazes zero, so the plasmon can be many eV wide, and another zero could have counted. Its energy hasn't been tested against measurement."], "values": {"unscreened_plasma_energy_of_free_electrons_eV": 2.05, "least_unscreened_plasma_energy_over_polarisations_eV": 1.34, "polarisation_of_plasmon_and_onset": "across c", "lowest_plasmon_eV": 10.8, "interband_onset_eV": null, "reflectance_percent": {"450 nm": 55, "550 nm": 59, "633 nm": 61, "650 nm": 62}, "permittivity_at_633_nm": {"ε1": -4.7, "ε2": 25}, "interband_ε2": {"0.5 eV": 81, "0.75 eV": 69, "1 eV": 60, "1.25 eV": 51, "1.5 eV": 38, "2 eV": 25, "3 eV": 16, "5 eV": 7.9}, "plasmonic_quality_−ε1/ε2_at_633_nm": 0.18, "colour_CIELAB": {"L*": 81, "a*": -1, "b*": 4, "C*": 4}, "sunlight_absorbed_by_an_opaque_piece_percent": 37, "daylight_through_a_10_nm_film_percent": 19, "width_of_hyperbolic_range_eV": 0.0, "absorption_of_a_small_sphere_in_water_um2_per_um3": {"400 to 700 nm": 13, "700 to 1350 nm": 3.5}, "mean_interband_ε2_from_800_to_2500_nm": 58}, "structure": {"cell": {"a": 5.452, "c": 25.063}, "sites": [["La", "3a", 0, 0, 0], ["La", "6c", 0, 0, 0.1392], ["Rh", "3b", 0, 0, 0.5], ["Rh", "18h", 0.1656, 0.8344, 0.2521], ["Zn", "6c", 0, 0, 0.3343]], "relaxed_in": "r²SCAN", "starting_structure": "a calculated one from the Alexandria database"}, "ground_state": {"method": "r²SCAN", "program": "dft", "energy_above_hull_meV_per_atom": 0, "magnetic_order": "none"}, "notes_on_the_results": {"notes": ["The free electrons' plasma energy is 2.05 eV (2.3 across c and 1.3 along c). The plasmon is given for light polarised across c, where the crystal conducts best. That polarisation's ε₁ first rises through zero at 0.19 eV, but with an ε₂ of 168 that is too damped to count as a plasmon. The lowest zero that is sharp, or has little loss, is the plasmon at 10.80 eV.", "For light polarised across c, the ε₂ of the transitions between bands is already over 1 at 0.3 eV, the lowest energy that is looked at, so no onset is given. A clear window, in which it stays under 1 just above the plasmon, is looked for only where the plasmon lies under 5 eV.", "At 633 nm, by axis, ε is −0.98 + 24i across c and −12 + 27i along c. Depending on the polarisation, it reflects 57% across c and 68% along c, a contrast of 10 points by the unrounded values.", "The absorption of a small sphere of it in water has no strong, clear peak between 0.5 and 5 eV, but rises to 67 μm² per μm³ by 5 eV. The sphere's plasmon needs ε₁ near −3.5 and a small ε₂.", "From 1.16 eV to 1.22 eV, ε₁ is negative for one polarisation and positive for another. But to count as hyperbolic it has to be larger in size than ε₂ in both, and no such range is 0.05 eV wide. Within that stretch it comes nearest at 1.18 eV, where ε is 1.6 + 47i across c and −2.4 + 73i along c."]}, "run_times": {"this_property": ["r²SCAN single point with independent-particle optics (12 atoms, 320 k-points, 224 bands, k·p interpolation between the k-points): 4.0 min on 4 vCPUs (AMD EPYC)."]}}